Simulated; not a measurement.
{"formula": "Zn2CoTa2O8", "space_group": "C2/c", "property": "infrared spectrum", "method": {"name": "r²SCAN+U (U = 2.3 eV on Co), from the harmonic vibrations at Γ and the Born charges, with those charges from Berry phases, and with the electronic permittivity in HSE06", "program": "dft", "known_error": "In our tests of r²SCAN on 200 measured infrared and Raman lines of 41 crystals, half of the frequencies were within 1.6% and nine in ten within 7%, soft ones worst, but no intensity was compared with a measurement; none of those tests was on a magnet."}, "notes": ["In our tests HSE06's electronic permittivity was 5% below the measured one in MnO, and 7 to 25% below PBEsol+U's in four oxides.", "By symmetry, the optical modes are 19Ag + 20Bg, seen in Raman spectra alone; and 18Au + 18Bu, seen in infrared spectra alone.", "Only a few kinds of bond are examined in naming a mode's motion, so it may also stretch others.", "The lines are at their harmonic, transverse frequencies. Stability away from Γ wasn't calculated. Intensities are areas, averaged over directions and for a mole of the formula as it's written. A relative one has the largest as 100, and is null where symmetry forbids the line. Brackets give the direction of the field that is absorbed. Only the main shares of the kinetic energy are given.", "The values leave out spin–orbit coupling.", "The remaining notes are on the crystal's structure and ground state.", "In our tests on oxides, the gap in r²SCAN with a U missed measured ones by 0.5 eV on average, and was about as often too wide as too narrow.", "r²SCAN+U can choose the wrong magnetic order, or give one to a crystal that really has none."], "caution": "Some of these results are doubtful; see the notes after them.", "values": {"infrared_active_lines": 36, "strongest_line_cm-1": 635, "its_intensity_km_per_mol": 1246, "total_intensity_km_per_mol": 11840, "highest_polar_longitudinal_frequency_cm-1": 847, "lines": [{"frequency_cm-1": 65, "symmetry": "Ag", "relative_intensity": null, "raman_active": true, "kinetic_energy": "Ta 68%, Zn 16%, O 15%"}, {"frequency_cm-1": 68, "symmetry": "Bg", "relative_intensity": null, "raman_active": true, "kinetic_energy": "Ta 53%, Zn 31%, O 17%"}, {"frequency_cm-1": 78, "symmetry": "Au (∥ b)", "relative_intensity": 2, "raman_active": false, "kinetic_energy": "Zn 48%, Ta 46%"}, {"frequency_cm-1": 98, "symmetry": "Bg", "relative_intensity": null, "raman_active": true, "kinetic_energy": "Ta 55%, Zn 38%"}, {"frequency_cm-1": 103, "symmetry": "Ag", "relative_intensity": null, "raman_active": true, "kinetic_energy": "Zn 83%"}, {"frequency_cm-1": 110, "symmetry": "Bu (⊥ b)", "relative_intensity": 6, "raman_active": false, "kinetic_energy": "Zn 64%, Ta 19%"}, {"frequency_cm-1": 113, "symmetry": "Bu (⊥ b)", "relative_intensity": 4, "raman_active": false, "kinetic_energy": "Ta 31%, O 27%, Zn 22%"}, {"frequency_cm-1": 117, "symmetry": "Au (∥ b)", "relative_intensity": 0, "raman_active": false, "kinetic_energy": "Zn 54%, O 17%"}, {"frequency_cm-1": 123, "symmetry": "Bg", "relative_intensity": null, "raman_active": true, "kinetic_energy": "Ta 52%, Zn 37%"}, {"frequency_cm-1": 130, "symmetry": "Ag", "relative_intensity": null, "raman_active": true, "kinetic_energy": "Ta 56%, Zn 20%"}, {"frequency_cm-1": 143, "symmetry": "Ag", "relative_intensity": null, "raman_active": true, "kinetic_energy": "Ta 74%, O 21%"}, {"frequency_cm-1": 149, "symmetry": "Bg", "relative_intensity": null, "raman_active": true, "kinetic_energy": "Co 80%"}, {"frequency_cm-1": 160, "symmetry": "Au (∥ b)", "relative_intensity": 0, "raman_active": false, "kinetic_energy": "Zn 72%, Ta 20%"}, {"frequency_cm-1": 163, "symmetry": "Bg", "relative_intensity": null, "raman_active": true, "kinetic_energy": "O 50%, Zn 32%"}, {"frequency_cm-1": 164, "symmetry": "Bu (⊥ b)", "relative_intensity": 0, "raman_active": false, "kinetic_energy": "Ta 41%, Co 29%, O 18%"}, {"frequency_cm-1": 164, "symmetry": "Ag", "relative_intensity": null, "raman_active": true, "kinetic_energy": "Zn 72%"}, {"frequency_cm-1": 169, "symmetry": "Au (∥ b)", "relative_intensity": 2, "raman_active": false, "kinetic_energy": "Zn 41%, O 31%, Ta 27%"}, {"frequency_cm-1": 170, "symmetry": "Bu (⊥ b)", "relative_intensity": 51, "raman_active": false, "kinetic_energy": "O 26%, Co 25%, Ta 25%"}, {"frequency_cm-1": 188, "symmetry": "Bu (⊥ b)", "relative_intensity": 0, "raman_active": false, "kinetic_energy": "Co 50%, O 37%"}, {"frequency_cm-1": 190, "symmetry": "Bg", "relative_intensity": null, "raman_active": true, "kinetic_energy": "Ta 48%, O 29%, Co 15%"}, {"frequency_cm-1": 192, "symmetry": "Ag", "relative_intensity": null, "raman_active": true, "kinetic_energy": "Zn 59%, Co 17%"}, {"frequency_cm-1": 208, "symmetry": "Au (∥ b)", "relative_intensity": 1, "raman_active": false, "kinetic_energy": "Co 44%, Ta 38%"}, {"frequency_cm-1": 220, "symmetry": "Ag", "relative_intensity": null, "raman_active": true, "kinetic_energy": "Co 50%, Ta 29%"}, {"frequency_cm-1": 221, "symmetry": "Au (∥ b)", "relative_intensity": 2, "raman_active": false, "kinetic_energy": "Ta 67%, Zn 19%"}, {"frequency_cm-1": 225, "symmetry": "Bg", "relative_intensity": null, "raman_active": true, "kinetic_energy": "Co 50%, Zn 27%, O 17%"}, {"frequency_cm-1": 229, "symmetry": "Bu (⊥ b)", "relative_intensity": 42, "raman_active": false, "kinetic_energy": "Zn 60%, O 30%"}, {"frequency_cm-1": 234, "symmetry": "Au (∥ b)", "relative_intensity": 17, "raman_active": false, "kinetic_energy": "O 61%, Co 16%"}, {"frequency_cm-1": 245, "symmetry": "Bu (⊥ b)", "relative_intensity": 40, "raman_active": false, "kinetic_energy": "O 63%, Co 23%"}, {"frequency_cm-1": 248, "symmetry": "Ag", "relative_intensity": null, "raman_active": true, "kinetic_energy": "O 82%"}, {"frequency_cm-1": 263, "symmetry": "Bg", "relative_intensity": null, "raman_active": true, "kinetic_energy": "Zn 76%"}, {"frequency_cm-1": 268, "symmetry": "Bu (⊥ b)", "relative_intensity": 46, "raman_active": false, "kinetic_energy": "O 44%, Ta 31%, Zn 24%"}, {"frequency_cm-1": 273, "symmetry": "Bg", "relative_intensity": null, "raman_active": true, "kinetic_energy": "O 82%"}, {"frequency_cm-1": 283, "symmetry": "Bg", "relative_intensity": null, "raman_active": true, "kinetic_energy": "O 62%, Co 17%"}, {"frequency_cm-1": 283, "symmetry": "Ag", "relative_intensity": null, "raman_active": true, "kinetic_energy": "O 89%"}, {"frequency_cm-1": 283, "symmetry": "Au (∥ b)", "relative_intensity": 1, "raman_active": false, "kinetic_energy": "O 91%"}, {"frequency_cm-1": 290, "symmetry": "Bu (⊥ b)", "relative_intensity": 14, "raman_active": false, "kinetic_energy": "O 88%"}, {"frequency_cm-1": 295, "symmetry": "Bg", "relative_intensity": null, "raman_active": true, "kinetic_energy": "O 65%, Co 16%"}, {"frequency_cm-1": 307, "symmetry": "Ag", "relative_intensity": null, "raman_active": true, "kinetic_energy": "O 89%"}, {"frequency_cm-1": 314, "symmetry": "Au (∥ b)", "relative_intensity": 24, "raman_active": false, "kinetic_energy": "O 94%"}, {"frequency_cm-1": 319, "symmetry": "Bu (⊥ b)", "relative_intensity": 79, "raman_active": false, "kinetic_energy": "O 74%, Co 18%"}, {"frequency_cm-1": 333, "symmetry": "Au (∥ b)", "relative_intensity": 27, "raman_active": false, "kinetic_energy": "O 94%"}, {"frequency_cm-1": 340, "symmetry": "Ag", "relative_intensity": null, "raman_active": true, "kinetic_energy": "O 95%"}, {"frequency_cm-1": 341, "symmetry": "Bg", "relative_intensity": null, "raman_active": true, "kinetic_energy": "O 73%, Zn 18%"}, {"frequency_cm-1": 385, "symmetry": "Bu (⊥ b)", "relative_intensity": 37, "raman_active": false, "kinetic_energy": "O 82%", "motion": "stretches Zn–O"}, {"frequency_cm-1": 391, "symmetry": "Au (∥ b)", "relative_intensity": 51, "raman_active": false, "kinetic_energy": "O 93%"}, {"frequency_cm-1": 393, "symmetry": "Bg", "relative_intensity": null, "raman_active": true, "kinetic_energy": "O 97%"}, {"frequency_cm-1": 393, "symmetry": "Ag", "relative_intensity": null, "raman_active": true, "kinetic_energy": "O 94%", "motion": "stretches Zn–O"}, {"frequency_cm-1": 413, "symmetry": "Ag", "relative_intensity": null, "raman_active": true, "kinetic_energy": "O 96%"}, {"frequency_cm-1": 414, "symmetry": "Bu (⊥ b)", "relative_intensity": 57, "raman_active": false, "kinetic_energy": "O 87%"}, {"frequency_cm-1": 435, "symmetry": "Au (∥ b)", "relative_intensity": 38, "raman_active": false, "kinetic_energy": "O 96%"}, {"frequency_cm-1": 450, "symmetry": "Bg", "relative_intensity": null, "raman_active": true, "kinetic_energy": "O 95%"}, {"frequency_cm-1": 477, "symmetry": "Au (∥ b)", "relative_intensity": 35, "raman_active": false, "kinetic_energy": "O 91%", "motion": "stretches Zn–O"}, {"frequency_cm-1": 486, "symmetry": "Bu (⊥ b)", "relative_intensity": 91, "raman_active": false, "kinetic_energy": "O 91%", "motion": "stretches Zn–O and Ta–O"}, {"frequency_cm-1": 498, "symmetry": "Bg", "relative_intensity": null, "raman_active": true, "kinetic_energy": "O 97%", "motion": "stretches Ta–O"}, {"frequency_cm-1": 506, "symmetry": "Bu (⊥ b)", "relative_intensity": 31, "raman_active": false, "kinetic_energy": "O 94%", "motion": "stretches Ta–O and Zn–O"}, {"frequency_cm-1": 507, "symmetry": "Ag", "relative_intensity": null, "raman_active": true, "kinetic_energy": "O 94%", "motion": "stretches Ta–O"}, {"frequency_cm-1": 519, "symmetry": "Ag", "relative_intensity": null, "raman_active": true, "kinetic_energy": "O 95%", "motion": "stretches Ta–O and Zn–O"}, {"frequency_cm-1": 526, "symmetry": "Bu (⊥ b)", "relative_intensity": 16, "raman_active": false, "kinetic_energy": "O 98%", "motion": "stretches Ta–O"}, {"frequency_cm-1": 526, "symmetry": "Au (∥ b)", "relative_intensity": 29, "raman_active": false, "kinetic_energy": "O 98%", "motion": "stretches Ta–O"}, {"frequency_cm-1": 538, "symmetry": "Ag", "relative_intensity": null, "raman_active": true, "kinetic_energy": "O 97%", "motion": "stretches Zn–O and Ta–O"}, {"frequency_cm-1": 539, "symmetry": "Bg", "relative_intensity": null, "raman_active": true, "kinetic_energy": "O 97%", "motion": "stretches Zn–O"}, {"frequency_cm-1": 549, "symmetry": "Bg", "relative_intensity": null, "raman_active": true, "kinetic_energy": "O 98%", "motion": "stretches Ta–O"}, {"frequency_cm-1": 578, "symmetry": "Au (∥ b)", "relative_intensity": 6, "raman_active": false, "kinetic_energy": "O 98%", "motion": "stretches Ta–O"}, {"frequency_cm-1": 607, "symmetry": "Ag", "relative_intensity": null, "raman_active": true, "kinetic_energy": "O 95%", "motion": "stretches Ta–O"}, {"frequency_cm-1": 622, "symmetry": "Bu (⊥ b)", "relative_intensity": 0, "raman_active": false, "kinetic_energy": "O 98%", "motion": "stretches Ta–O"}, {"frequency_cm-1": 631, "symmetry": "Bg", "relative_intensity": null, "raman_active": true, "kinetic_energy": "O 98%", "motion": "stretches Zn–O and Ta–O"}, {"frequency_cm-1": 635, "symmetry": "Bu (⊥ b)", "relative_intensity": 100, "raman_active": false, "kinetic_energy": "O 95%", "motion": "stretches Ta–O"}, {"frequency_cm-1": 635, "symmetry": "Au (∥ b)", "relative_intensity": 4, "raman_active": false, "kinetic_energy": "O 96%", "motion": "stretches Ta–O"}, {"frequency_cm-1": 658, "symmetry": "Au (∥ b)", "relative_intensity": 42, "raman_active": false, "kinetic_energy": "O 95%", "motion": "stretches Ta–O"}, {"frequency_cm-1": 671, "symmetry": "Bg", "relative_intensity": null, "raman_active": true, "kinetic_energy": "O 95%", "motion": "stretches Ta–O"}, {"frequency_cm-1": 724, "symmetry": "Ag", "relative_intensity": null, "raman_active": true, "kinetic_energy": "O 95%", "motion": "stretches Ta–O"}, {"frequency_cm-1": 786, "symmetry": "Au (∥ b)", "relative_intensity": 24, "raman_active": false, "kinetic_energy": "O 99%", "motion": "stretches Ta–O"}, {"frequency_cm-1": 798, "symmetry": "Bu (⊥ b)", "relative_intensity": 29, "raman_active": false, "kinetic_energy": "O 96%", "motion": "stretches Ta–O"}, {"frequency_cm-1": 808, "symmetry": "Bg", "relative_intensity": null, "raman_active": true, "kinetic_energy": "O 98%", "motion": "stretches Ta–O"}, {"frequency_cm-1": 857, "symmetry": "Ag", "relative_intensity": null, "raman_active": true, "kinetic_energy": "O 95%", "motion": "stretches Ta–O"}]}, "structure": {"cell": {"a": 19.023, "b": 5.884, "c": 5.216, "beta": 90.1}, "sites": [["Zn", "8f", 0.2197, 0.1536, 0.2643], ["Co", "4e", 0, 0.1431, 0.25], ["Ta", "8f", 0.1145, 0.3401, 0.7622], ["O", "8f", 0.0583, 0.1244, 0.9111], ["O", "8f", 0.0691, 0.3862, 0.4259], ["O", "8f", 0.1793, 0.398, 0.0611], ["O", "8f", 0.1929, 0.1459, 0.6339]], "relaxed_in": "r²SCAN+U (U = 2.3 eV on Co)", "starting_structure": "a calculated one from the Materials Project"}, "ground_state": {"method": "r²SCAN+U", "program": "dft", "energy_above_hull_meV_per_atom": 12, "magnetic_order": "ferromagnetic", "kind_of_order_is_decided_in_this_method": false}, "notes_on_the_results": {"notes": ["The second strongest line, at 486 cm⁻¹, is 91% as strong as the strongest, so a small error could make them change places.", "The Born charges, as means over directions and each element's atoms, are 2.34 for Zn, 2.66 for Co, 5.85 for Ta and −2.38 for O. A line's dipole needn't follow from the mean Born charges, since their principal values run from −4.11 to −1.09 for O.", "The remaining notes are on the crystal's structure and ground state.", "The magnetic order is undecided, since the lowest states are too close to rank with confidence.", "The gap depends on the order: in r²SCAN+U and on the same k-points, another state, with opposed spins and no net moment, has a gap that is 0.10 eV wider."]}, "run_times": {"this_property": ["r²SCAN+U finite-difference Γ-point phonons with their ground state (26 atoms, 36 k-points, spin-polarised): 18 min on 16 vCPUs (Intel Xeon).", "r²SCAN+U single point with Berry-phase polarisation, 40 runs (26 atoms, 80 k-points, spin-polarised): 23 s to 2.2 min each on 16 vCPUs, summing to 47 min.", "HSE06 single point (26 atoms, 15 k-points, spin-polarised): 4.9 min on 16 vCPUs (Intel Xeon).", "HSE06 DFPT permittivity and Born charges with their ground state (26 atoms, 15 k-points, further k-points of its own for the field's response, spin-polarised): 4.9 min on 32 vCPUs (Intel Xeon).", "Together these used 21 vCPU-hours."]}}